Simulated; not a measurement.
{"formula": "GaSnSe3", "space_group": "Cmc2_1", "property": "optical response and colour of a metal", "method": {"name": "r²SCAN+rVV10", "program": "dft", "known_error": "In our tests on 21 metals, its reflectance near 633 nm missed the measured one by 4 percentage points in the median, but by 19 to 28 in copper, TiN and AuAl₂, and in an earlier test by 38 in VN."}, "notes": ["The spectrum is that of independent particles, without local fields or spin–orbit coupling. The free electrons' damping isn't calculated, but taken as 0.1 eV. The transitions between bands are smeared by 0.1 eV, and their lifetimes, which would smooth peaks and dips, are left out.", "A reflectance is a flat surface's at normal incidence, and the colour is that of its mirror reflection in daylight. They and ε are means over polarisations. The film is free-standing and has that mean ε, and the sunlight is AM1.5G. The sphere is far smaller than the wavelength, and a value for a range is a mean over photon energy. The dip is the lowest clear local minimum from 390 to 750 nm, and its place is only rough.", "Local fields would change ε most for light polarised perpendicular to its layers.", "The lowest plasmon is taken as the first energy at which ε₁ rises through zero with an ε₂ under 2, or under 5 if that zero is sharp. The strongest peak of energy loss can lie far higher."], "structure": {"cell": {"a": 3.882, "b": 20.573, "c": 6.619}, "sites": [["Ga", "4a", 0, 0.1198, 0], ["Sn", "4a", 0, 0.3365, 0.0608], ["Se", "4a", 0, 0.0956, 0.352], ["Se", "4a", 0, 0.2239, 0.8227], ["Se", "4a", 0, 0.4362, 0.3524]], "relaxed_in": "r²SCAN+rVV10", "starting_structure": "a calculated one from the Alexandria database"}, "values": {"unscreened_plasma_energy_of_free_electrons_eV": 1.99, "least_unscreened_plasma_energy_over_polarisations_eV": 0.9, "polarisation_of_plasmon_and_onset": "along c", "lowest_plasmon_eV": 0.73, "interband_onset_eV": 1.68, "width_of_clear_window_above_plasmon_eV": 0.95, "reflectance_percent": {"450 nm": 32, "550 nm": 32, "633 nm": 34, "650 nm": 34}, "permittivity_at_633_nm": {"ε1": 13, "ε2": 5.2}, "dip_in_reflectance": {"wavelength_nm": 520, "reflectance_percent": 29}, "interband_ε2": {"0.5 eV": 2.7, "0.75 eV": 4.4, "1 eV": 3.9, "1.25 eV": 0.45, "1.5 eV": 0.41, "2 eV": 5.9, "3 eV": 6.9, "5 eV": 13}, "colour_CIELAB": {"L*": 64, "a*": 4, "b*": 1, "C*": 4}, "sunlight_absorbed_by_an_opaque_piece_percent": 70, "daylight_through_a_10_nm_film_percent": 48, "width_of_hyperbolic_range_eV": 0.37, "absorption_of_a_small_sphere_in_water_um2_per_um3": {"400 to 700 nm": 7.3, "700 to 1350 nm": 1.8}, "mean_interband_ε2_from_800_to_2500_nm": 2.5}, "ground_state": {"method": "r²SCAN+rVV10", "program": "dft", "energy_above_hull_meV_per_atom": 66, "magnetic_order": "none"}, "notes_on_the_results": {"notes": ["The free electrons' plasma energy is 1.99 eV (2.3 along a, 0.9 along b and 2.4 along c). The plasmon is given for light polarised along c, where the crystal conducts best. With the transitions between bands, the lowest plasmon lies at 0.73 eV, where that polarisation's ε₁ rises through zero and ε₂, with the free electrons' part, is 1.9. By axis, the lowest plasmons are: 0.78 eV along a, none under 8 eV (a zero at 0.17 eV is too damped) along b and 0.73 eV along c.", "Up to 8 eV, the mean ε₂ of the transitions between bands has local peaks of 5.6 at 0.8 eV, 7.9 at 2.2 eV and 13 at 4.9 eV. For light polarised along c, the ε₂ of the transitions between bands first reaches 1 at 1.68 eV. It stays under 1 from the plasmon up to 1.68 eV, which is a clear window of 0.95 eV.", "At 633 nm, depending on the polarisation, it reflects 31% along a, 37% along b and 36% along c, a contrast of 6 points.", "Between 0.5 and 5 eV, a small sphere of it in water absorbs with its most prominent peak at 0.66 eV, where its cross-section for each volume is 18 μm² per μm³ and ε is −4.1 + 2.4i for the polarisation that absorbs most. By 5 eV that cross-section has risen further, to 37. The sphere's plasmon needs ε₁ near −3.5 and a small ε₂.", "From 0.34 eV to 0.71 eV the crystal is hyperbolic: ε₁ is negative for one polarisation and positive for another, and in both larger in size than ε₂. The loss matters least at 0.49 eV, where ε is −16 + 5.6i along a, 13 + 7.2i along b and −13 + 4.8i along c. Its lower end is set by the positive ε₁, and just beyond it ε is 9.0 + 9.3i along b. Its upper end is set by the negative ε₁, and just beyond it ε is −1.8 + 2.0i along a."]}, "run_times": {"this_property": ["r²SCAN+rVV10 single point with independent-particle optics (10 atoms, 288 k-points, 73 empty bands): 7.7 min on 16 vCPUs (AMD EPYC)."]}}